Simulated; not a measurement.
{"formula": "C28H40NiO2P2", "space_group": "P-1", "property": "Bader charges", "method": {"name": "r²SCAN+rVV10, with Bader's analysis of the density", "program": "our DFT code", "known_error": "In our tests on over 100 crystals, our DFT code's and VASP's mean charges of an element differed by 0.01 e in the median, and by about 0.3 e at most, in perchlorates, where our DFT code's match a calculation with all the electrons."}, "notes": ["Sites are numbered by element in the order of the structure's list, and are given only where an element's atoms differ by 0.05 e or more.", "A Bader charge is not an oxidation state: in a salt it's usually smaller, and in an alloy it also counts how the atoms share the space.", "Our own script averages the atoms' charges, and gives any maximum of the density on a bond between two like atoms of a non-metal or metalloid to those atoms.", "The remaining notes are on the crystal's structure and ground state.", "In a crystal of molecules, the gap in r²SCAN+rVV10 was typically 35 to 45% narrower than by G₀W₀ in our tests."], "structure": {"cell": {"a": 8.273, "b": 9.81, "c": 10.021, "alpha": 62.69, "beta": 66.18, "gamma": 81.35}, "sites": [["Ni", "1a", 0, 0, 0], ["H", "2i", 0.0138, 0.2806, 0.3227], ["H", "2i", 0.0095, 0.9908, 0.6327], ["H", "2i", 0.0989, 0.5759, 1.0125], ["H", "2i", 0.0941, 0.6804, 0.4091], ["H", "2i", 0.1895, 0.6817, 0.7046], ["H", "2i", 0.1852, 0.8118, 0.5128], ["H", "2i", 0.2449, 0.3309, 0.0317], ["H", "2i", 0.2529, 0.0829, 0.6535], ["H", "2i", 0.2452, 0.4993, 0.5876], ["H", "2i", 0.2711, 0.1084, 0.2725], ["H", "2i", 0.2945, 0.3056, 0.7797], ["H", "2i", 0.3438, 1.0161, 0.5021], ["H", "2i", 0.3507, 0.9025, 0.6967], ["H", "2i", 0.3234, -0.0113, 0.1722], ["H", "2i", 0.3529, 0.4959, 0.0667], ["H", "2i", 0.3666, 0.1177, 0.8656], ["H", "2i", 0.4562, 0.319, 0.5022], ["H", "2i", 0.474, 0.1382, 0.1059], ["H", "2i", 0.4906, 0.2775, 0.8185], ["H", "2i", 0.5084, 0.3171, 0.2407], ["C", "2i", 0.0816, 0.686, 0.0162], ["C", "2i", 0.0924, 0.9043, 0.6885], ["C", "2i", 0.1132, 0.7715, 0.6439], ["C", "2i", 0.1265, 0.7129, 0.12], ["C", "2i", 0.1846, 0.6, 0.3741], ["C", "2i", 0.2127, 0.5993, 0.2273], ["C", "2i", 0.2507, 0.217, 0.0348], ["C", "2i", 0.2704, 0.9814, 0.6318], ["C", "2i", 0.2699, 0.4983, 0.4732], ["C", "2i", 0.3281, 0.4949, 0.1819], ["C", "2i", 0.3335, 0.1063, 0.1544], ["C", "2i", 0.3573, 0.2309, 0.8639], ["C", "2i", 0.3871, 0.3963, 0.426], ["C", "2i", 0.4158, 0.3948, 0.2798], ["P", "2i", 0.0222, 0.1566, 0.0916], ["O", "2i", 0.0967, 0.8425, 0.1331]], "relaxed_in": "r²SCAN+rVV10", "starting_structure": "a measured one from the Crystallography Open Database"}, "values": {"mean_charges_e": {"Ni": 0.68, "H": 0.03, "C": -0.11, "P": 1.83, "O": -1.17}, "charges_of_unlike_sites_e": {"H1": 0.02, "H2": 0.02, "H3": 0.04, "H4": 0.07, "H5": 0.01, "H6": 0.01, "H7": 0.01, "H8": 0.03, "H9": 0.05, "H10": 0.0, "H11": 0.01, "H12": 0.01, "H13": 0.0, "H14": 0.03, "H15": 0.05, "H16": 0.01, "H17": 0.05, "H18": 0.02, "H19": 0.03, "H20": 0.04, "C1": -0.8, "C2": -0.53, "C3": -0.02, "C4": 0.67, "C5": -0.03, "C6": -0.02, "C7": -0.52, "C8": -0.02, "C9": -0.03, "C10": -0.05, "C11": -0.02, "C12": -0.02, "C13": -0.04, "C14": -0.05}, "mean_basin_volumes_Å3": {"Ni": 13.9, "H": 7.1, "C": 10.7, "P": 9.9, "O": 16.0}}, "ground_state": {"method": "r²SCAN+rVV10", "program": "our DFT code", "energy_above_hull_meV_per_atom": 136, "magnetic_order": "none"}, "notes_on_the_results": {"notes": ["The remaining notes are on the crystal's structure and ground state.", "Its volume ends 6% smaller than in the measured structure from which it began. The calculation leaves out thermal and zero-point expansion."]}, "run_times": {"this_property": ["Our DFT code, r²SCAN+rVV10 single point with Bader charges (73 atoms, 80 k-points): 1.9 min on 16 vCPUs (Intel Xeon)."]}}